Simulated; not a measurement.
{"formula": "NaBaTbCl6", "space_group": "P-31c", "property": "refractive index and optical absorption", "method": {"name": "r²SCAN+rVV10 by independent particles, moved to HSE06's gap, without excitons, local fields, phonons or spin–orbit coupling", "program": "our DFT code", "known_error": "We have no test with 4f electrons held in the core, and in our tests on 54 other crystals with direct gaps over 1.2 eV, it missed the refractive index measured below the gap by 3% on average."}, "notes": ["The 4f electrons of Tb are held in the core, so every transition from or to them is missing, and the real crystal can absorb light below these onsets.", "The onsets rest on HSE06's gap, which is too narrow in such halides, and leave out excitons, which lower a real edge and so take back part of that error. In our tests on five, that gap lay from 1.5 eV under the measured edge of absorption to 0.3 above it.", "The remaining notes are on the crystal's structure and ground state.", "Tb is calculated as trivalent, with its 4f electrons held in the core, so their moment and levels are left out. Its PAW file is pslibrary's, regenerated with an added f projector that was set by agreement with VASP.", "The gap in r²SCAN+rVV10 is usually too narrow, but the 4f levels that are left out, above all Pr's and Tb's, can really lie inside a wide gap, and make the real one narrower still."], "structure": {"cell": {"a": 6.984, "c": 13.006}, "sites": [["Na", "2c", "1/3", "2/3", 0.25], ["Ba", "2b", 0, 0, 0], ["Tb", "2d", "2/3", "1/3", 0.25], ["Cl", "12i", 0.0113, 0.3679, 0.6333]], "relaxed_in": "r²SCAN+rVV10", "starting_structure": "a calculated one from the Alexandria database"}, "values": {"refractive_index_at_long_wavelengths": 1.66, "electronic_permittivity": 2.77, "refractive_index_at_589_nm": 1.69, "refractive_index_at_589_nm_by_polarisation": {"across c": 1.69, "along c": 1.68}, "birefringence_at_long_wavelengths": 0.006, "birefringence_at_589_nm": 0.006, "abbe_number": 43, "onset_of_direct_absorption_at_1_per_μm_eV": 6.81, "onset_above_band_gap_eV": 0.09, "onset_of_direct_absorption_at_10_per_μm_eV": 6.93, "direct_absorption_at_589_nm_per_μm": 0, "efficiency_of_an_ideal_solar_cell_0.5_μm_thick_by_direct_absorption_percent": 0.0}, "ground_state": {"method": "r²SCAN+rVV10", "program": "our DFT code", "energy_above_hull_meV_per_atom": 59, "magnetic_order_without_4f_moments": "none"}, "notes_on_the_results": {"notes": ["Every transition is moved up by 0.90 eV, which makes the least direct gap 6.76 eV, as in HSE06. The band gap in HSE06 is 6.72 eV, and without phonons nothing is absorbed between the two.", "The transition across r²SCAN+rVV10's least direct gap, at M, is forbidden or nearly so: its Kane energy 2|p|²/m is under 0.01 eV. The first transition at that point whose mean Kane energy is 1 eV or more lies 0.38 eV higher.", "The polarisations' onsets lie close together: their spread, from where one reaches 1 per μm to where all do, is 0.02 eV.", "Up to 14 eV, the mean ε₂, smoothed by 0.1 eV, has peaks of 5.2 at 7.4 eV and 3.8 at 9.5 eV."]}, "run_times": {"this_property": ["Our DFT code, HSE06 single point with band energies (18 atoms, 12 k-points, bands at 3 k-points): 2.7 min on 16 vCPUs (Intel Xeon).", "Our DFT code, r²SCAN+rVV10 single point with independent-particle optics (18 atoms, 48 k-points, 196 bands, k·p interpolation between the k-points): 3.1 min on 4 vCPUs (Intel Xeon).", "Our DFT code, r²SCAN+rVV10 single point with independent-particle optics (18 atoms, 48 k-points, 1 k-point for the optics, 79 empty bands): 54 s on 4 vCPUs (Intel Xeon).", "Together these used 60 vCPU-minutes."]}}